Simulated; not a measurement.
{"formula": "Mg4AuIn", "space_group": "Pmmm", "property": "Mössbauer parameters", "of": {"nucleus": "197Au"}, "method": {"name": "r²SCAN", "program": "dft", "known_error": "Those of linear gold(I) were 11 to 38% too small, and those of square-planar gold(III) up to 1.9 mm/s off, most of all where the measured one is near zero."}, "notes": ["Spin–orbit coupling is left out, which can move the gradients at and beside Au and In. In our tests it moved some heavy elements' by next to nothing, and Bi's in Bi₂Se₃ by over half.", "The line was fitted to shifts from −1.47 to +2.45 mm/s, so one outside that range may be further off."], "values": {"sites": {"Au": {"isomer_shift_mm_per_s": null, "quadrupole_splitting_mm_per_s": 2.59, "Vzz_1e21_V_per_m2": 22.7, "asymmetry": 0.67, "Vzz_axis": "along a"}}}, "structure": {"cell": {"a": 3.494, "b": 4.875, "c": 7.82}, "sites": [["Mg", "2q", 0, 0, 0.2772], ["Mg", "2t", 0.5, 0.5, 0.1843], ["Au", "1b", 0.5, 0, 0], ["In", "1g", 0, 0.5, 0.5]], "relaxed_in": "r²SCAN", "starting_structure": "a calculated one from the Alexandria database"}, "ground_state": {"method": "r²SCAN", "program": "dft", "energy_above_hull_meV_per_atom": 89, "magnetic_order": "none"}, "notes_on_the_results": {"notes": ["The parameters are for atoms at rest. Velocities are for the γ ray of 77.3 keV. The splitting has the sign of eQVzz, for the ground level's tabulated quadrupole moment Q of +547 mb (Stone, IAEA, INDC(NDS)-0833, 2021).", "At Au the isomer shift comes out as +4.97 mm/s.", "By Löwdin's projections in the DFT code, Au's d orbitals hold 9.83 electrons, and dxy + dx²−y² − (dxz + dyz)/2 − dz² is −0.04, with z along the axis of Vzz. These counts move charge from anions to cations, so they compare only between sites with like neighbours, and to about 0.03 electron. A positive imbalance makes Vzz more positive, but uneven p orbitals, which aren't counted, often outweigh it.", "The isomer shift is against a source in Pt, from the density at the nucleus by a straight line that is fitted to the measured shifts of 12 sites. It misses those by nearly a fifth of their range, so the shift isn't given as a value."]}, "run_times": {"this_property": ["r²SCAN single point with electric field gradients (6 atoms, 2,856 k-points): 1.7 min on 4 vCPUs (Intel Xeon).", "r²SCAN single point with electric field gradients on a coarser k-mesh as a check (6 atoms, 1,386 k-points): 39 s on 4 vCPUs (Intel Xeon).", "r²SCAN single point (6 atoms, 700 k-points): 26 s on 4 vCPUs (Intel Xeon).", "Together these used 11 vCPU-minutes."]}}